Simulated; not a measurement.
{"formula": "BaSi2", "space_group": "P4_332", "property": "relaxed structure and formation energy", "method": {"name": "r²SCAN", "program": "our DFT code", "known_error": "On alloys and other crystals with few anions or none in our tests, it missed measured formation enthalpies by 0.05 eV per atom and volumes by 1.5% on average. Its competing phases and elements may have used one too. Put on one zero, their energies agreed within 0.13 meV per atom in nine of ten, but about one magnetic run in fifty ended in another state."}, "notes": ["A learned potential took the relaxation's first steps, and DFT finished it. No distortion of lower symmetry was looked for, except any that an order of spins or orbitals brings, so the crystal may be unstable against one.", "The hull is built from a list of measured and predicted phases of these elements, in the same method. Most of those were relaxed by a learned potential and then loosely by DFT, which in a few left the potential's cell as it was.", "The formation energy is relative to bcc Ba and diamond Si.", "A real form can lie above another if it is made at high pressure or temperature. DFT can also misrank two forms, as r²SCAN puts rutile above anatase, and hcp Co above bcc."], "caution": "Some of these results are doubtful; see the notes after them.", "values": {"formation_energy_eV_per_atom": -0.435, "energy_above_hull_meV_per_atom": 21, "cohesive_energy_eV_per_atom": 4.23, "band_gap_eV": 0.18, "gap_is_direct": true, "least_direct_gap_eV": 0.18, "density_g_per_cm3": 4.2, "volume_Å3_per_atom": 25.51, "magnetic_order": "none", "dimensions_of_bonding": 3, "is_polar": false, "nearest_neighbours_Å": {"Si–Si": 2.45, "Ba–Si": 3.4}, "neighbours": {"Ba": "8 Si (6 at 3.40 and 2 at 3.42 Å) and 6 Ba at 4.13 Å [6 more Si at 3.93 Å]", "Si": "3 Si at 2.45 Å and 4 Ba (3 at 3.40 and 1 at 3.42 Å) [3 more Ba at 3.93 Å]"}, "lowest_mixture_of_other_formulas": [{"formula": "Ba3Si5", "space_group": "Cmcm", "share_of_atoms": 0.889, "formation_energy_eV_per_atom": -0.479, "structure_is_by_analogy": true}, {"formula": "Si", "share_of_atoms": 0.111}], "energy_above_that_mixture_meV_per_atom": -10}, "measured": ["Measured on BaSi2 (Pnma): band gap 1.3 eV.", "Measured on BaSi2 (Pnma): band gap 1.24 eV (diffuse reflectance).", "Measured on BaSi2 (orthorhombic BaSi2 type, Pnma): density 3.54 g/cm³.", "Measured on BaSi2 (orthorhombic BaSi2 type, Pnma): density 3.68 g/cm³.", "Measured on BaSi2 (Pnma): formation enthalpy -140 kJ/mol, or -0.484 eV/atom (powder, Knudsen effusion vapour pressures).", "Measured on BaSi2 (Pnma): formation enthalpy -36.6 kcal/mol, or -0.529 eV/atom (298 K).", "Measured on BaSi2 (Pnma): formation enthalpy -140 kJ/mol (powder, Knudsen effusion vapour pressures).", "Measured on BaSi2 (Pnma): smallest direct gap 1.39 eV (film, 500 nm, 295 K, direct absorption edge from photocurrent spectrum).", "Measured on BaSi2 (P-3m1): volume 25.20 Å³/atom (diffraction)."], "structure": {"cell": {"a": 6.74}, "sites": [["Ba", "4a", 0.125, 0.125, 0.125], ["Si", "8c", 0.4178, 0.4178, 0.4178]], "relaxed_in": "r²SCAN", "before_relaxation": {"source": "a calculated one from the Materials Project", "space_group": "P4_332", "cell": {"a": 6.76}, "sites": [["Ba", "4a", 0.125, 0.125, 0.125], ["Si", "8c", 0.4174, 0.4174, 0.4174]]}}, "repeats": [{"of": "relaxation and ground state", "report": ["VASP relaxed BaSi₂ again in r²SCAN, from our DFT code's structure but with its own starting spins, with VASP's own PAW files and energies of the elements. Our DFT code's values are in brackets.", "It has space group P4_332, with a = 6.735 Å (6.740 Å), and no atom shifted by more than 0.004 Å within the cell.", "Formation energy: −0.432 eV per atom (−0.435).", "Volume: 25.46 Å³ per atom (25.51).", "Gap: 0.19 eV (0.18)."], "run_times": {"this_calculation": ["The learned potential PET-OMat, finite-difference Hessian to precondition DFT's relaxation (12 atoms): 8 s on 4 vCPUs (AMD EPYC)."]}}], "notes_on_the_results": {"notes": ["With a gap as narrow as this crystal's, r²SCAN can put the wrong valley lowest, as it does in Ge.", "The crystal lies 21 meV per atom above another structure of this formula, one from the Materials Project in space group Pnma. That structure has a formation energy of −0.456 eV per atom and 29.5 Å³ per atom, and is listed with 24 atoms in its primitive cell. On its own mesh of k-points, that structure's gap is 1.1 eV in r²SCAN. The Materials Project or the COD lists a sample in that space group.", "The relaxed crystal is itself among the listed phases, one from the Materials Project, and the Materials Project or the COD lists a sample in its space group.", "No moments survive from a start with parallel spins.", "The band gap is direct, at a point near k = (0.26, 0, 0). Here k is in the reciprocal axes of the conventional cell.", "In r²SCAN, a gap as narrow as this crystal's is often half the real one, or less."]}, "run_times": {"relaxation_and_ground_state": ["Our DFT code, r²SCAN single point, 4 runs (12 atoms): from 5 s (128 k-points) to 14 s (32 k-points, spin-polarised) on 4 vCPUs (AMD EPYC), summing to 34 s.", "Our DFT code, r²SCAN relaxation (12 atoms, 54 k-points, 5 steps): 11 s on 4 vCPUs (AMD EPYC).", "Our DFT code, r²SCAN single point with band energies, 3 runs (12 atoms, 5×5×5 k-mesh): from 11 s (bands at 14 k-points) to 13 s (bands at 37 k-points) on 4 vCPUs (AMD EPYC), summing to 36 s.", "Together these used 5.4 vCPU-minutes."]}}